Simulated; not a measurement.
{"reaction": "Ir(Me-amd)(cod) + H2 → IrH(cod) + HMe-amd", "what": "Exchange of Me-amd in (1,5-cyclooctadiene)(N,N'-dimethylacetamidinato)iridium with H2, in the gas", "ligands": {"Me-amd": "N,N'-dimethylacetamidinato", "cod": "1,5-cyclooctadiene"}, "about": "Each species is calculated as one uncharged molecule in vacuum, in its lowest form found, whatever its form in a real solid, liquid or vapour. Molecules are chosen to fill series, and some have never been made.", "series": ["Exchange of X in Ir(cod)X with H2, in the gas"], "method": {"program": "The DFT code, in Gaussian basis sets, with all electrons and scalar relativity (X2C).", "structures": "Shapes, conformers and spins were searched with the learned potential OrbMol-v2. The lowest few of each spin were then relaxed in PBE0-D3(BJ), which also gave the harmonic vibrations. That used x2c-TZVPPall on C and H, and the energies' basis on other atoms.", "energies": "Single points on those structures, each with a search for lower electronic states, in x2c-TZVPPall (quadruple zeta from K on) with added diffuse functions, and with no counterpoise correction. Open shells are unrestricted, and so is a singlet where that lowers it. Each species has the spin that is lowest in ωB97M-V, which is the main method. ωB97M(2) is a double hybrid. Its second-order term can fail badly for a partly filled d shell, above all in the first row.", "CCSD(T)": "On restricted Hartree–Fock orbitals, in x2c-TZVPPall, plus MP2's change on going to x2c-QZVPPall with added diffuse functions. Hf to Hg instead have cc-pwCVTZ-PP and cc-pwCVQZ-PP, with core potentials. The valence is correlated, with any shells just under it, and the rest is frozen. It isn't extrapolated to a complete basis.", "thermal_terms": "An ideal gas at 1 bar, of rigid rotors with PBE0-D3(BJ)'s unscaled harmonic vibrations. The entropy of modes under about 100 cm⁻¹ is damped by Grimme's formula. Only one conformer counts, so entropies and free energies of floppy molecules are rough. All the methods share these terms, and the spin–orbit shift.", "charges_and_bond_orders": "Intrinsic charges and spin populations come from the DFT code's own form of intrinsic atomic orbitals, and bond orders are Wiberg–Mayer indices in similar orbitals.", "spin_orbit_coupling": "Its shift is that of self-consistent two-component PBE0, in a triple-zeta basis with spin–orbit core potentials on heavy atoms. A light degenerate radical has its first-order lowering instead, and a free F, Cl or Br atom has its hydride's shift plus that lowering (an atom's from the DFT code's built-in PBE atom)."}, "check_against_measurements": "This reaction counts as unchecked, as the check had too few cases like it. On 30 measured exchange enthalpies (nearly all the mean, per ligand, of replacing all of a centre's halides, methyls or hydrides with HF or water), ωB97M-V is off by a mean of 5 kJ/mol (11%), and passes the marks that were set beforehand.", "check_of_the_search": "Of 139 random reactions that were searched again, with 2.5 times the effort and other random starts, 0 of 263 species and 2 of 32 saddles came out over 4 kJ/mol lower. The largest fall in a barrier was 41 kJ/mol (13%). The reaction enthalpies moved by a mean of 0.1 kJ/mol (0.04%). That leaves out 1 whose repeat hadn't ended.", "products_less_reactants": {"enthalpy_at_298_K_kJ_per_mol": {"ωB97M-V": 162.5, "PBE0-D3(BJ)": 159.6, "r²SCAN-D4": 165.6, "ωB97M(2)": 181.5, "CCSD(T)": 174.4}, "agreement": "The 5 values agree on its sign. They span 22 kJ/mol, or 14% of ωB97M-V's.", "its_parts_kJ_per_mol": {"ωB97M-V electronic energy": 151.5, "spin–orbit shift": -2.3, "PBE0-D3(BJ) zero-point energy": 20.9, "heating to 298 K": -7.6}, "PBE0-D3(BJ)_entropy_at_298_K_J_per_mol_K": 70, "ωB97M-V_Gibbs_energy_at_1_bar_kJ_per_mol": {"298 K": 142, "500 K": 125, "700 K": 108}, "D3(BJ)_dispersion's_part_of_PBE0's_value_kJ_per_mol": 18.9}, "barrier": {"path": "One step, in the reactant's spin, in which one molecule of the co-reactant binds to the centre, and passes a hydrogen to the leaving ligand's donor atom. No other mechanism was searched, and one may be faster. Oxidative addition followed by reductive elimination, a common path on a centre with d electrons to spare, wasn't searched.", "no_result": "The learned potential OrbMol-v2 found a saddle point, but neither PBE0-D3(BJ) nor ωB97M-V gave one from it that joins these reactants and products. That doesn't show that there is none."}, "species": [{"species": "Ir(Me-amd)(cod)", "name": "(1,5-cyclooctadiene)(N,N'-dimethylacetamidinato)iridium", "formula": "C12H21IrN2", "spin": "singlet", "spins_tried": ["singlet", "triplet"], "starts_relaxed": {"by the learned potential": 54, "by DFT, until clearly higher": 2}, "in_PBE0-D3(BJ)": {"bonds_to_the_centre": [{"ligand": "Me-amd", "count": 1, "binds": "by 2 of its 2 possible donor atoms", "distances_Å": {"Ir–N": [2.069, 2.073]}, "sum_of_those_bonds'_orders": 0.87, "ligand's_intrinsic_charge_e": -0.33}, {"ligand": "cod", "count": 1, "binds": "by 4 of its 4 possible donor atoms", "distances_Å": {"Ir–C": [2.086, 2.09, 2.1, 2.105]}, "sum_of_those_bonds'_orders": 2.31, "ligand's_intrinsic_charge_e": -0.35}], "angles_degrees": {"N–Ir–N": [63], "N–Ir–cod": [148, 149]}, "centre's_charge_e": {"intrinsic": 0.67, "Bader": 0.71}, "dipole_moment_D": 2.66, "highest_filled_level_eV": -5.32, "orbital_gap_eV": 4.7, "zero_point_energy_kJ_per_mol": 825.4, "entropy_at_298_K_J_per_mol_K": 543, "strongest_harmonic_infrared_bands_[cm⁻¹,km/mol]": [[1272, 108], [1586, 208], [2992, 220], [3017, 108], [3063, 109]], "atoms_Å": "Ir 0.000 0.000 0.000; C 0.706 1.944 -2.558; N 0.532 1.618 -1.174; C 0.102 2.484 -0.266; C -0.143 3.929 -0.538; N -0.098 1.869 0.891; C -0.707 2.477 2.037; H 1.233 1.128 -3.053; H -0.245 2.089 -3.086; H 1.306 2.850 -2.696; H -0.393 4.473 0.369; H 0.740 4.382 -0.993; H -0.965 4.038 -1.250; H -0.669 1.773 2.868; H -1.760 2.739 1.878; H -0.176 3.380 2.357; C -1.704 -2.215 -1.081; C -1.842 -2.394 0.434; C -1.216 -1.235 1.186; C 0.116 -1.255 1.667; C 1.083 -2.391 1.457; C 1.133 -2.840 -0.008; C 0.824 -1.690 -0.946; C -0.472 -1.425 -1.448; H -1.715 -3.186 -1.592; H -2.569 -1.662 -1.456; H -1.387 -3.333 0.755; H -2.899 -2.469 0.698; H -1.922 -0.611 1.731; H 0.332 -0.648 2.545; H 0.847 -3.237 2.115; H 2.073 -2.037 1.756; H 2.123 -3.238 -0.235; H 0.433 -3.659 -0.184; H 1.663 -1.362 -1.556; H -0.533 -0.940 -2.421"}}, {"species": "H2", "name": "hydrogen", "formula": "H2", "smiles": "[H][H]", "spin": "singlet"}, {"species": "IrH(cod)", "name": "(1,5-cyclooctadiene)hydridoiridium", "formula": "C8H13Ir", "spin": "singlet", "spins_tried": ["singlet", "triplet"], "starts_relaxed": {"by the learned potential": 46, "by DFT, until clearly higher": 3}, "in_PBE0-D3(BJ)": {"bonds_to_the_centre": [{"ligand": "H", "count": 1, "distances_Å": {"Ir–H": 1.63}, "bond_order": 0.69, "relaxed_force_constant_N_per_m": 239, "ligand's_intrinsic_charge_e": -0.3}, {"ligand": "cod", "count": 1, "binds": "by 4 of its 4 possible donor atoms", "distances_Å": {"Ir–C": [2.034, 2.036, 2.142, 2.17]}, "sum_of_those_bonds'_orders": 2.44, "ligand's_intrinsic_charge_e": -0.18}], "angles_degrees": {"H–Ir–cod": [136]}, "centre's_charge_e": {"intrinsic": 0.48, "Bader": 0.39}, "dipole_moment_D": 1.94, "highest_filled_level_eV": -5.77, "orbital_gap_eV": 4.04, "zero_point_energy_kJ_per_mol": 500.0, "entropy_at_298_K_J_per_mol_K": 384, "strongest_harmonic_infrared_bands_[cm⁻¹,km/mol]": [[2064, 292], [3022, 75], [3067, 66], [3105, 50], [3128, 44]], "atoms_Å": "Ir 0.000 0.000 0.000; H -0.891 0.044 -1.364; C 0.561 1.829 2.297; C 0.890 2.667 1.054; C 0.480 1.966 -0.230; C 1.383 1.125 -0.980; C 2.792 0.808 -0.557; C 2.893 0.365 0.911; C 1.637 -0.329 1.386; C 0.589 0.345 2.030; H 1.239 2.091 3.118; H -0.444 2.082 2.640; H 1.957 2.898 1.015; H 0.377 3.627 1.121; H -0.281 2.487 -0.806; H 1.235 1.092 -2.056; H 3.149 0.000 -1.201; H 3.452 1.664 -0.748; H 3.098 1.224 1.553; H 3.746 -0.305 1.026; H 1.723 -1.399 1.566; H -0.053 -0.251 2.680"}}, {"species": "HMe-amd", "name": "N,N'-dimethylacetamidine", "formula": "C4H10N2", "smiles": "CN=C(C)NC", "spin": "singlet"}], "run_times": ["search over shapes, conformers and spins, with the learned potential OrbMol-v2, 4 runs (2 to 36 atoms): 10 to 403 s each on 4 vCPUs (AMD EPYC).", "PBE0-D3(BJ) relaxations and vibrations, in the DFT code (36 atoms): 534 s on 16 vCPUs (AMD EPYC).", "single points in four functionals, with PBE0's charges and bond orders, in the DFT code (36 atoms): 303 s on 16 vCPUs (AMD EPYC).", "PBE0-D3(BJ) relaxations and vibrations, in the DFT code, 2 runs (2 to 16 atoms): 3 to 44 s each on 4 vCPUs (AMD EPYC).", "single points in four functionals, with PBE0's charges and bond orders, in the DFT code, 2 runs (2 to 16 atoms): 10 to 51 s each on 4 vCPUs (AMD EPYC).", "PBE0-D3(BJ) relaxations and vibrations, in the DFT code (22 atoms): 439 s on 8 vCPUs (AMD EPYC).", "single points in four functionals, with PBE0's charges and bond orders, in the DFT code (22 atoms): 618 s on 8 vCPUs (AMD EPYC).", "PBE0 single points without and with spin–orbit coupling, in the DFT code (36 atoms): 31 s on 16 vCPUs (AMD EPYC).", "CCSD(T) in a triple-zeta basis, and MP2 in a quadruple-zeta one, in the DFT code, 2 runs (22 to 36 atoms): 25 to 117 s each on one H200.", "PBE0 single points without and with spin–orbit coupling, in the DFT code, 2 runs (2 to 16 atoms): 3 to 6 s each on 4 vCPUs (AMD EPYC).", "CCSD(T) in a triple-zeta basis, and MP2 in a quadruple-zeta one, in the DFT code (2 atoms): 3 s on 4 vCPUs (AMD EPYC).", "PBE0 single points without and with spin–orbit coupling, in the DFT code (22 atoms): 22 s on 8 vCPUs (AMD EPYC).", "CCSD(T) in a triple-zeta basis, and MP2 in a quadruple-zeta one, in the DFT code (16 atoms): 42 s on 16 vCPUs (AMD EPYC).", "search for the saddle point, with the learned potential OrbMol-v2 (38 atoms): 1,238 s on 4 vCPUs (AMD EPYC).", "PBE0-D3(BJ) saddle search and vibrations, in the DFT code (38 atoms): 1,584 s on 16 vCPUs (AMD EPYC).", "ωB97M-V saddle search, relaxations and vibrations, in the DFT code (38 atoms): 1,043 s on 32 vCPUs (AMD EPYC)."]}